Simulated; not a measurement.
{"formula": "MgPdZn6", "space_group": "C2/m", "property": "Bader charges", "method": {"name": "r²SCAN, with Bader's analysis of the density", "program": "our DFT code", "known_error": "In our tests on over 100 crystals, our DFT code's and VASP's mean charges of an element differed by 0.01 e in the median, and by about 0.3 e at most, in perchlorates, where our DFT code's match a calculation with all the electrons."}, "notes": ["A Bader charge is not an oxidation state: in a salt it's usually smaller, and in an alloy it also counts how the atoms share the space.", "Our own script averages the atoms' charges, and gives any maximum of the density on a bond between two like atoms of a non-metal or metalloid to those atoms.", "Electrons between the atoms, as in an electride, count as an atom's unless the density has a maximum there."], "values": {"mean_charges_e": {"Mg": 1.59, "Pd": -0.83, "Zn": -0.13}, "mean_basin_volumes_Å3": {"Mg": 5.9, "Pd": 20.2, "Zn": 16.0}}, "structure": {"cell": {"a": 5.105, "b": 8.671, "c": 5.588, "beta": 99.39}, "sites": [["Mg", "2a", 0, 0, 0], ["Pd", "2c", 0, 0, 0.5], ["Zn", "4i", 0.4944, 0, 0.7379], ["Zn", "8j", 0.2447, 0.249, 0.7376]], "relaxed_in": "r²SCAN", "starting_structure": "a calculated one from the Alexandria database"}, "ground_state": {"method": "r²SCAN", "program": "our DFT code", "energy_above_hull_meV_per_atom": 108, "magnetic_order": "none"}, "run_times": {"this_property": ["Our DFT code, r²SCAN single point with Bader charges (8 atoms, 768 k-points): 27 s on 16 vCPUs (Intel Xeon)."]}}